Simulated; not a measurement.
{"formula": "Rh2PtZn", "space_group": "Cm", "property": "electric field gradients and quadrupole couplings", "method": {"name": "r²SCAN", "program": "dft", "known_error": "These runs use's own PAW data, which differ from the ground state's."}, "notes": ["The gradients are for atoms at rest. Vzz is the tensor's principal value of largest size. A coupling is the size of eQVzz/h, for the isotope's tabulated quadrupole moment Q (Stone, IAEA, INDC(NDS)-0833, 2021). A site's number counts its element's sites in the structure's order.", "Spin–orbit coupling is left out, which can move the gradients at and beside Pt. In our tests it moved some heavy elements' by next to nothing, and Bi's in Bi₂Se₃ by over half.", "We haven't compared a gradient at Pt with measurement, so the known error doesn't cover it."], "caution": "Some of these results are doubtful; see the notes after them.", "structure": {"cell": {"a": 8.944, "b": 2.734, "c": 4.672, "beta": 100.65}, "sites": [["Rh", "2a", 0, 0, 0], ["Rh", "2a", 0.2522, 0, 0.779], ["Pt", "2a", 0.4982, 0, 0.504], ["Zn", "2a", 0.7483, 0, 0.2689]], "relaxed_in": "r²SCAN", "starting_structure": "a calculated one from the Alexandria database"}, "values": {"sites": {"Rh1": {"Vzz_1e21_V_per_m2": -4.0, "asymmetry": 0.31}, "Rh2": {"Vzz_1e21_V_per_m2": 6.98, "asymmetry": 0.71}, "Pt": {"Vzz_1e21_V_per_m2": 2.95, "asymmetry": 0.43, "Vzz_axis": "at 17° to its shortest bond (to Zn)"}, "Zn": {"Vzz_1e21_V_per_m2": 2.67, "asymmetry": 0.33, "isotope": "67Zn", "quadrupole_coupling_size_MHz": 7.87, "highest_NQR_line_MHz": 2.31}}}, "ground_state": {"method": "r²SCAN", "program": "dft", "energy_above_hull_meV_per_atom": 70, "magnetic_order": "none"}, "notes_on_the_results": {"notes": ["By Löwdin's projections in the DFT code, Pt's d orbitals hold 9.00 electrons, and dxy + dx²−y² − (dxz + dyz)/2 − dz² is −0.12, with z along the axis of Vzz. These counts move charge from anions to cations, so they compare only between sites with like neighbours, and to about 0.03 electron. A positive imbalance makes Vzz more positive, but uneven p orbitals, which aren't counted, often outweigh it.", "The gradient at Pt is what is left of large parts that cancel.", "At Rh1, Rh2 and Zn, a coarser mesh of k-points may change the gradient by up to a quarter, or by 0.04 × 10²¹ V/m² where it is small."]}, "run_times": {"this_property": ["r²SCAN single point with electric field gradients (4 atoms, 19,000 k-points): 98 s on 16 vCPUs (Intel Xeon).", "r²SCAN single point with electric field gradients on a coarser k-mesh as a check (4 atoms, 7,290 k-points): 2.1 min on 4 vCPUs (Intel Xeon).", "r²SCAN single point (4 atoms, 3,960 k-points): 14 s on 16 vCPUs (AMD EPYC).", "Together these used 38 vCPU-minutes."]}}